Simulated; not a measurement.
{"formula": "Pd2Pt8Sb", "space_group": "C2/m", "property": "electric field gradients and quadrupole couplings", "method": {"name": "r²SCAN", "program": "our DFT code", "known_error": "These runs use's own PAW data, which differ from the ground state's."}, "notes": ["The gradients are for atoms at rest. Vzz is the tensor's principal value of largest size. A coupling is the size of eQVzz/h, for the isotope's tabulated quadrupole moment Q (Stone, IAEA, INDC(NDS)-0833, 2021). A site's number counts its element's sites in the structure's order.", "Spin–orbit coupling is left out, which can move the gradients at and beside Pt and Sb. In our tests it moved some heavy elements' by next to nothing, and Bi's in Bi₂Se₃ by over half."], "caution": "Some of these results are doubtful; see the notes after them.", "values": {"sites": {"Pd": {"Vzz_1e21_V_per_m2": 1.82, "asymmetry": 0.25, "isotope": "105Pd", "quadrupole_coupling_size_MHz": 29.0, "highest_NQR_line_MHz": 8.6}, "Pt1": {"Vzz_1e21_V_per_m2": 5.2, "asymmetry": 0.03, "Vzz_axis": "along its bonds to Pt and Sb"}, "Pt2": {"Vzz_1e21_V_per_m2": 4.86, "asymmetry": 0.3, "Vzz_axis": "along its bonds to Pt and Sb"}, "Pt3": {"Vzz_1e21_V_per_m2": -7.88, "asymmetry": 0.13, "Vzz_axis": "at 42° to its shortest bond (to Pd)"}, "Pt4": {"Vzz_1e21_V_per_m2": -7.59, "asymmetry": 0.17, "Vzz_axis": "at 43° to its shortest bond (to Pd)"}, "Sb": {"Vzz_1e21_V_per_m2": 3.45, "asymmetry": 0.81, "isotope": "121Sb", "quadrupole_coupling_size_MHz": 45.3, "highest_NQR_line_MHz": 12.3}}}, "structure": {"cell": {"a": 14.278, "b": 3.992, "c": 6.254, "beta": 105.25}, "sites": [["Pd", "4i", 0.2743, 0, 0.3666], ["Pt", "4i", 0.091, 0, 0.447], ["Pt", "4i", 0.1824, 0, 0.9106], ["Pt", "4i", 0.3632, 0, 0.819], ["Pt", "4i", 0.4526, 0, 0.2776], ["Sb", "2a", 0, 0, 0]], "relaxed_in": "r²SCAN", "starting_structure": "a calculated one from the Alexandria database"}, "ground_state": {"method": "r²SCAN", "program": "our DFT code", "energy_above_hull_meV_per_atom": 57, "magnetic_order": "none"}, "notes_on_the_results": {"notes": ["By Löwdin's projections in our DFT code, Pt1's d orbitals hold 9.02 electrons, and dxy + dx²−y² − (dxz + dyz)/2 − dz² is −0.01, with z along the axis of Vzz; Pt3's d orbitals hold 9.02 electrons, and dxy + dx²−y² − (dxz + dyz)/2 − dz² is +0.03, with z along the axis of Vzz; Pt4's d orbitals hold 9.02 electrons, and dxy + dx²−y² − (dxz + dyz)/2 − dz² is +0.02, with z along the axis of Vzz. These counts move charge from anions to cations, so they compare only between sites with like neighbours, and to about 0.03 electron. A positive imbalance makes Vzz more positive, but uneven p orbitals, which aren't counted, often outweigh it.", "The gradient at Pd, Pt1, Pt2, Pt3 and Pt4 is what is left of large parts that cancel. In our repeats of gradients over 0.3 × 10²¹ V/m² that passed our other checks, our DFT code's and VASP's sizes differed by over a quarter at 3 of 36 sites of Pd.", "At Pd and Sb, a coarser mesh of k-points may change the gradient by up to a quarter, or by 0.04 × 10²¹ V/m² where it is small.", "We haven't compared a gradient at Pt1, Pt2, Pt3 and Pt4 with measurement, so the known error doesn't cover it.", "Where the asymmetry is near 1, Vzz's sign and axis say little."]}, "run_times": {"this_property": ["Our DFT code, r²SCAN single point with electric field gradients (11 atoms, 1,250 k-points): 97 s on 16 vCPUs (Intel Xeon).", "Our DFT code, r²SCAN single point with electric field gradients on a coarser k-mesh as a check (11 atoms, 600 k-points): 45 s on 4 vCPUs (Intel Xeon).", "Our DFT code, r²SCAN single point (11 atoms, 600 k-points): 19 s on 16 vCPUs (AMD EPYC).", "Together these used 34 vCPU-minutes."]}}